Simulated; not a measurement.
{"formula": "RbNaPtCl6", "space_group": "P312", "property": "effective masses", "method": {"name": "r²SCAN+rVV10 without spin–orbit coupling or phonons, as the bare bands' conductivity masses, averaged over each edge's carriers at 300 K", "program": "The DFT code and BoltzTraP2 26.3.1"}, "notes": ["A carrier's mass is the harmonic mean over directions.", "The distance to the next band is the least at one k-point, among the states within 0.1 eV of the edge.", "Spin–orbit coupling on its heavy atoms can change the masses markedly.", "Coordinates of k are in the reciprocal axes of the conventional cell.", "The remaining notes are on the crystal's structure and ground state.", "In our tests on compounds of Rh, Ir, Pd, Pt or Au with oxygen or a halogen, the gap in r²SCAN+rVV10 was typically 30 to 50% narrower than HSE06's, which may itself be too wide.", "With spin–orbit coupling a gap in r²SCAN+rVV10 is usually too narrow, so it needn't be nearer the real one than the gap without."], "caution": "Some of these results are doubtful; see the notes after them.", "values": {"electron_mass_mₑ": 6.7, "electron_masses_by_direction_mₑ": {"in the ab plane": 8.3, "along c": 4.9}, "electron_density_of_states_mass_mₑ": 12, "effective_density_of_conduction_states_at_300_K_per_cm3": 1e+21, "conduction_bottom_at": "near k = (0.67, −0.33, 0.22)", "distance_to_the_next_conduction_band_eV": 0.03, "hole_mass_mₑ": 6.2, "hole_masses_by_direction_mₑ": {"in the ab plane": 7.5, "along c": 4.7}, "hole_density_of_states_mass_mₑ": 13, "effective_density_of_valence_states_at_300_K_per_cm3": 1.2e+21, "valence_top_at": "M", "distance_to_the_next_valence_band_eV": 0.0}, "structure": {"cell": {"a": 6.702, "c": 6.893}, "sites": [["Rb", "1a", 0, 0, 0], ["Na", "1d", "1/3", "2/3", 0.5], ["Pt", "1f", "2/3", "1/3", 0.5], ["Cl", "6l", 0.3882, 0.0467, 0.6972]], "relaxed_in": "r²SCAN+rVV10", "starting_structure": "a calculated one from the Alexandria database"}, "ground_state": {"method": "r²SCAN+rVV10", "program": "dft", "energy_above_hull_meV_per_atom": 85, "magnetic_order": "none"}, "notes_on_the_results": {"on_the_method": {"known_error": "We have no test on bands as narrow as its electrons' and holes', whose masses depend strongly on the functional, and whose real carriers often hop as small polarons."}}, "run_times": {"this_property": ["r²SCAN+rVV10 single point with band energies, 2 runs (9 atoms, 4×4×4 k-mesh): 12 s (bands at 1 k-point) and 24 s (bands at 34 k-points) on 4 vCPUs (Intel Xeon).", "r²SCAN+rVV10 single point with band energies, 4 runs (9 atoms, 4×4×4 k-mesh): from 8 s (bands at 160 k-points) to 47 s (bands at 320 k-points) on 16 vCPUs (Intel Xeon), summing to 96 s.", "BoltzTraP2, band interpolation and Boltzmann transport (9 atoms, 8 bands, 228 irreducible k-points): 8 s on 4 vCPUs (AMD EPYC).", "Together these used 29 vCPU-minutes."]}}